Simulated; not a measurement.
{"formula": "Ba3SnNb2O9", "space_group": "P-3m1", "property": "electric field gradients and quadrupole couplings", "method": {"name": "r²SCAN", "program": "dft", "known_error": "In our tests on 74 crystals, 83 quadrupole couplings of various elements lay typically 10% from the measured ones, and within 25% four times in five, though small ones can be far off."}, "notes": ["The gradients are for atoms at rest. Vzz is the tensor's principal value of largest size. A coupling is the size of eQVzz/h, for the isotope's tabulated quadrupole moment Q (Stone, IAEA, INDC(NDS)-0833, 2021). A site's number counts its element's sites in the structure's order.", "Spin–orbit coupling is left out, which can move the gradients at and beside Sn. In our tests it moved some heavy elements' by next to nothing, and Bi's in Bi₂Se₃ by over half.", "The remaining notes are on the crystal's structure and ground state.", "The gap in r²SCAN is typically 20 to 30% too narrow, by our tests."], "caution": "Some of these results are doubtful; see the notes after them.", "values": {"sites": {"Ba1": {"Vzz_1e21_V_per_m2": -1.45, "asymmetry": 0.0, "isotope": "137Ba", "quadrupole_coupling_size_MHz": 8.25, "highest_NQR_line_MHz": 4.13}, "Ba2": {"Vzz_1e21_V_per_m2": 6.18, "asymmetry": 0.0, "isotope": "137Ba", "quadrupole_coupling_size_MHz": 35.3, "highest_NQR_line_MHz": 17.6}, "Sn": {"Vzz_1e21_V_per_m2": -3.21, "asymmetry": 0.0}, "Nb": {"Vzz_1e21_V_per_m2": 3.02, "asymmetry": 0.0, "Vzz_axis": "along c", "isotope": "93Nb", "quadrupole_coupling_size_MHz": 23.4, "highest_NQR_line_MHz": 3.9}, "O1": {"Vzz_1e21_V_per_m2": 2.26, "asymmetry": 0.27, "isotope": "17O", "quadrupole_coupling_size_MHz": 1.4, "highest_NQR_line_MHz": 0.413}, "O2": {"Vzz_1e21_V_per_m2": 1.57, "asymmetry": 0.91, "isotope": "17O", "quadrupole_coupling_size_MHz": 0.973, "highest_NQR_line_MHz": 0.261}}}, "structure": {"cell": {"a": 5.915, "c": 7.655}, "sites": [["Ba", "1a", 0, 0, 0], ["Ba", "2d", "1/3", "2/3", 0.3035], ["Sn", "1b", 0, 0, 0.5], ["Nb", "2d", "1/3", "2/3", 0.8342], ["O", "3e", 0.5, 0, 0], ["O", "6i", 0.1746, 0.8254, 0.7045]], "relaxed_in": "r²SCAN", "starting_structure": "a calculated one from the Alexandria database"}, "ground_state": {"method": "r²SCAN", "program": "dft", "energy_above_hull_meV_per_atom": 123, "magnetic_order": "none"}, "notes_on_the_results": {"notes": ["By Löwdin's projections, Nb's d orbitals hold 3.11 electrons, and dxy + dx²−y² − (dxz + dyz)/2 − dz² is +0.04, with z along the axis of Vzz. These counts move charge from anions to cations, so they compare only between sites with like neighbours, and to about 0.03 electron. A positive imbalance makes Vzz more positive, but uneven p orbitals, which aren't counted, often outweigh it.", "Where the asymmetry is near 1, Vzz's sign and axis say little."]}, "run_times": {"this_property": ["r²SCAN single point with electric field gradients (15 atoms, 240 k-points): 13 s on 4 vCPUs (AMD EPYC).", "r²SCAN single point (15 atoms, 240 k-points): 22 s on 4 vCPUs (AMD EPYC).", "Together these used 2.3 vCPU-minutes."]}}